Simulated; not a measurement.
{"formula": "Tc(HF2)F4", "space_group": "P-1", "property": "magnetic ground state among collinear orders", "method": {"name": "r²SCAN+rVV10", "program": "dft", "known_error": "On insulators without a U in our tests, it told rightly whether a magnet has a net moment or is an antiferromagnet in 124 of 135, missed measured ordered moments by 0.4 μB on average, and gave an order to 9 of 22 that really have none. Its competing phases and elements may have used any of our builds. Put on one zero, their energies agreed within 0.13 meV per atom in nine of ten, but about one magnetic run in fifty ended in another state."}, "notes": ["The moments are spins alone, and a site's is that within a sphere whose radius is about 0.4 of its atom's shortest bond. That holds only a third to three quarters of a 4d or 5d ion's spin.", "A label such as F1 counts that element's sites, in the structure's order.", "Without a U, the gap in r²SCAN+rVV10 of a compound with moments on an open d shell can be several times too narrow."], "caution": "Some of these results are doubtful; see the notes after them.", "structure": {"cell": {"a": 4.945, "b": 4.903, "c": 5.052, "alpha": 91.2, "beta": 112.77, "gamma": 119.92}, "sites": [["Tc", "1a", 0, 0, 0], ["H", "1f", 0.5, 0, 0.5], ["F", "2i", 0.1206, 0.376, 0.2286], ["F", "2i", 0.1967, 0.2345, 0.774], ["F", "2i", 0.4536, 0.0658, 0.2782]], "relaxed_in": "r²SCAN+rVV10", "starting_structure": "a calculated one from the Alexandria database"}, "values": {"magnetic_order": "ferromagnetic", "kind_of_order_is_decided_in_this_method": false, "net_moment_μB_per_formula_unit": 2.0, "magnetisation_T": 0.25, "site_moments_μB": {"Tc": 1.05, "F1": 0.06, "F2": 0.07}, "list_of_orders": [{"order": "spins opposed in none of the Tc–Tc pairs at 4.90 Å, all at 4.93 Å and none at 5.05 Å", "energy_meV_per_magnetic_atom": -0.3}, {"order": "spins opposed in none of the Tc–Tc pairs at 4.90 Å, none at 4.93 Å and all at 5.05 Å", "energy_meV_per_magnetic_atom": 0.0}, {"order": "parallel spins", "energy_meV_per_magnetic_atom": 0}, {"order": "spins opposed in all of the Tc–Tc pairs at 4.90 Å, none at 4.93 Å and none at 5.05 Å", "energy_meV_per_magnetic_atom": 0.5}]}, "ground_state": {"method": "r²SCAN+rVV10", "program": "dft", "energy_above_hull_meV_per_atom": 0}, "notes_on_the_results": {"notes": ["By their coarse meshes of k-points, the list's energies can be several meV off.", "The magnetic order is undecided, since the lowest states are too close to rank with confidence. One of them has opposed spins and no net moment, and the values are for another.", "No state is clearly lower than this one, of those found from 13 collinear starts. The list's distances and energies, per Tc, are from rougher runs with fewer k-points, on the structure relaxed from parallel spins. With the full k-points, and relaxed only where that promised a gain, the best other state lies 0.3 meV per Tc lower. That is so slight that parallel spins are shown by convention. The gap depends on the order: in r²SCAN+rVV10 and on the same k-points, another state, with opposed spins and no net moment, has a gap that is 0.14 eV wider. The list leaves out further states, from +1.4 up."]}}